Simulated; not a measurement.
{"formula": "NaAg2Br3", "space_group": "I4/mmm", "property": "orbital make-up of the electronic states", "method": {"name": "r²SCAN+rVV10, with Löwdin's projections of the states", "program": "our DFT code", "known_error": "In our tests on 61 crystals, our DFT code and VASP agreed within 0.05 eV on a centre and 1 point on a share nine times in ten, but another choice of orbitals often changes a share by 10 to 60% of itself, and typically moves a centre by 0.1 eV, or by 0.3 for an early metal's d and 0.7 for a metal's p."}, "notes": ["Our DFT code projects the states on free atoms' orbitals, made orthogonal by Löwdin's method, and our own script averages over energy, so counts and shares are approximate.", "A shell's centre is the mean energy of the middle 80% of its filled states, over all its element's atoms, and its marks are the means around their 10% and 90% points. Its count includes its share of the bonds, so a formally empty shell has one too.", "Energies are from the valence-band top, and states are counted down to −12 eV, or −17 for Br 4p. A shell may have gaps between its marks, so its centre is a mean and needn't be a level. Weight in a distant band can pull a mark far out, and the centre too.", "The shares of the highest filled and the lowest empty state are means over any states that are degenerate with them. Those within 0.3 eV can differ, since a flatter band nearby can outweigh that state.", "These states are calculated without spin–orbit coupling, which would split Br 4p.", "The remaining notes are on the crystal's structure and ground state.", "r²SCAN+rVV10 puts Cu's and Ag's filled d levels too high, so such a compound's gap is typically 1 to 2 eV too narrow, and can close."], "caution": "Some of these results are doubtful; see the notes after them.", "values": {"filled_shells": {"Ag 4d": {"electrons_per_atom": 9.9, "centre_eV": -2.5, "lower_mark_eV": -3.9, "upper_mark_eV": -1.2}, "Br 4p": {"electrons_per_atom": 5.6, "centre_eV": -2.88, "lower_mark_eV": -4.3, "upper_mark_eV": -0.9}}, "shares_within_0.3_eV_of_the_valence_band_top_percent": {"Br 4p": 57, "Ag 4d": 42, "the rest": 1}, "shares_within_0.3_eV_of_the_conduction_band_bottom_percent": {"Br 4p": 5, "the rest": 94}, "shares_of_the_highest_filled_state_percent": {"Br 4p": 58, "Ag 4d": 42}, "shares_of_the_lowest_empty_state_percent": {"Br 4p": 1, "the rest": 99}}, "structure": {"cell": {"a": 4.085, "c": 17.342}, "sites": [["Na", "2a", 0, 0, 0], ["Ag", "4e", 0, 0, 0.3341], ["Br", "2b", 0, 0, 0.5], ["Br", "4e", 0, 0, 0.169]], "relaxed_in": "r²SCAN+rVV10", "starting_structure": "a calculated one from the Alexandria database"}, "ground_state": {"method": "r²SCAN+rVV10", "program": "our DFT code", "energy_above_hull_meV_per_atom": 7, "magnetic_order": "none"}, "notes_on_the_results": {"notes": ["The rest of the states lies in shells that aren't named, such as most elements' outer s, or in no orbital, as between the atoms. At the conduction-band bottom it is so large that the named shells are a poor description. Most metals' empty p shells aren't projected on, so their neighbours' counts and shares take in part of that weight.", "The remaining notes are on the crystal's structure and ground state.", "The crystal's relaxation began in space group Imm2 with 6 atoms in the primitive cell, and ended within 0.03 Å of the higher symmetry of space group I4/mmm."]}, "run_times": {"this_property": ["Our DFT code, r²SCAN+rVV10 single point with density of states (6 atoms, 7×7×7 k-mesh, 14×14×14 k-mesh for the density of states): 38 s on 16 vCPUs (Intel Xeon)."]}}